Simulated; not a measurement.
{"film": "amorphous In–Ga–Zn oxide (In:Ga:Zn = 2:1:2)", "defect": "one added H", "method": "Plane-wave PAW DFT in VASP 6.6.1, with the potentials In_d, Ga_d_GW, Zn, O and H, at 450 eV, in a periodic amorphous cell of about 72 metal atoms, made self-consistent at the one k-point (¼, ¼, ¼). Each run begins with a rough one in PBEsol, which in a charged cell gives a BRMIX warning, as it starts from neutral atoms. Every run is a single point at a structure that r²SCAN relaxed in our DFT code, in a cell that a learned potential had quenched. A defect's structure is a minimum from a search about one site. It needn't be the lowest there, nor its charge the stable one. The cell has one defect for about 100 O, and a uniform background cancels any charge. Its O are matched to the perfect film's by the least movement, which also names any vacant site, and a distance from the defect is from the nearest of that site and its H. The O K edge is the absorption of X-rays by one O's 1s electron, in the dipole approximation, as the mean of three polarisations. The cell is made self-consistent, without spin, with a whole 1s electron or half of one taken from that O and from the cell, in the meta-GGA r²SCAN or LAK. With that density held, the empty levels are found at four special k-points. A line's energy is its level, plus the cost in total energy of the whole hole in the same functional, plus one constant for each method, which puts crystalline ZnO's highest peak at 537.6 eV, the median of seven published spectra, which span 1.1 eV. Lines are Gaussians, 1 eV wide at half height, and there are no vibrations or excitations of a second electron. Everything is for 528 to 548 eV. The edge is where the cross-section first reaches 0.25 Mb, the mean energy is weighted by it, and a peak is a maximum that stands out by 3% of the highest. An initial-state shift is the depth of r²SCAN's 1s level with no hole, less the mean in the perfect cell. For that, the levels of the half of the atoms that lie furthest from the defect are aligned with the perfect cell's. The O is the hydroxyl's, or at a vacancy the one within 4 Å whose level the vacancy changes most, up or down. It's compared with the O at the same site of the perfect film. A film's spectrum would be the mean over all its O. The initial-state shifts aren't corrected for the charged defect's periodic images or background. In, Ga and Zn count as bonded to O within 2.65, 2.35 and 2.5 Å, and to H within 2.45, 2.2 and 2.25, and H to O within 1.3.", "film's_making": "The film is modelled by 7 cubic, periodic and stoichiometric cells of 161 atoms, with no surface and no hydrogen of their own. A learned potential cooled each from a melt, at 10 K/ps from 1,900 to 700 K, at no pressure. 1 more of this film's cells was dropped for beginning to crystallise. r²SCAN relaxed the cells to zero pressure, though a cube keeps a shear stress of about 1 GPa, and aged them: it put a vacancy (neutral, and +2) or a proton at each O, or a hydride beside each metal atom, relaxed, undid that and relaxed again, and kept any form that was over 0.04 eV lower with no O–O or metal–metal bond. A wider search can still find lower ones. A sputtered or ALD film isn't made so, and its structure may differ.", "known_errors": "At three sites in r²SCAN with a whole hole, a 3×3×3 mesh in place of the four k-points changed the cross-section by 1% on average, and moved the edge and peaks by at most 0.1 eV, though a faint peak can come or go. No larger cell was tried, and no second code has repeated a spectrum.", "lab_check": "Six measured peaks of crystalline β-Ga₂O₃, In₂O₃ and Mg(OH)₂ were compared with our nearest ones. On the scale that we had fixed beforehand, from the highest peaks of ZnO and MgO, r²SCAN's with a whole hole were 1.0 eV off on average, or 30% of the peaks' spacing, which misses our bar of 15%. That matched different peaks of MgO, so after seeing the spectra we set the scale here on ZnO alone. On it the miss is 0.5 eV (15%) with a whole hole in either functional, which is no fresh test. Half a hole does as well on the oxides, but gives no separate first peak in the hydroxide. The heights weren't checked, and we found no measured spectrum of a film like these or of a defect.", "series": "O K edges: added H atoms in amorphous In–Ga–Zn oxide (In:Ga:Zn = 2:1:2)", "cell": {"name": "cell 4, site 146", "atoms_with_no_defect": "In28 Ga14 Zn28 O91", "side_Å": 12.72, "film's_density_g/cm³": 6.03}, "charge": "+1", "hydrogen_is": "a hydroxyl", "atoms_within_4_Å_of_the_defect_or_described_below,_by_their_numbers_in_this_cell,_xyz_in_Å": "H 161: 0.00 0.00 0.00; O 88: -0.20 -0.94 0.16; O 135: -0.84 2.03 -0.73; Zn 44: -2.22 -1.02 -0.40; Zn 66: 0.87 -2.21 -1.01; In 25: 0.37 -1.66 2.19; O 84: 2.20 1.72 0.09; Zn 52: -2.11 1.85 0.66; O 129: -2.78 0.07 1.17; Zn 62: 2.61 0.58 -1.46; O 114: -2.31 -0.28 -2.19; Zn 59: 2.27 1.13 1.95; O 139: 2.68 -1.31 -1.15; O 136: 2.36 -0.80 2.04; In 2: -0.50 -0.16 -3.22; O 146: 1.41 0.66 -2.93; In 27: 0.80 3.29 -0.32; O 99: 0.15 -2.13 -2.90; O 159: -0.07 -0.24 3.62; O 127: -1.42 2.11 2.67; O 97: 1.93 -3.28 0.56; Zn 51: -1.66 2.71 -2.34; O 79: -2.66 -2.84 -0.84", "O": "atom 88", "is": "a hydroxyl's O", "neighbours_(and_how_many_O_each_metal_has)": "Zn at 2.03 Å (5 O), Zn at 2.10 Å (4 O), In at 2.23 Å (5 O); H at 0.976 Å", "from_the_defect_Å": 0.98, "in_the_perfect_film": "Zn at 1.90 Å (5 O), Zn at 1.92 Å (4 O), In at 2.06 Å (5 O)", "moved_from_there_Å": 0.15, "initial-state_shift_in_r²SCAN_eV": 1.67, "of_which_the_change_from_the_perfect_film_eV": 2.1, "absorption_in_the_perfect_film": {"cross-section_in_Mb_at_every_0.5_eV_from_528_eV": {"r²SCAN, whole hole": "0.00 0.00 0.00 0.00 0.01 0.05 0.12 0.26 0.44 0.58 0.65 0.72 0.84 0.82 0.69 0.73 0.82 0.96 1.12 1.07 0.82 0.62 0.47 0.36 0.29 0.25 0.27 0.34 0.40 0.40 0.38 0.35 0.35 0.35 0.35 0.34 0.35 0.33 0.33 0.35 0.42", "r²SCAN, half a hole": "0.00 0.00 0.00 0.01 0.04 0.09 0.17 0.28 0.42 0.59 0.70 0.71 0.78 0.75 0.76 0.78 0.84 1.08 1.34 1.35 1.18 0.90 0.64 0.48 0.38 0.35 0.41 0.48 0.50 0.46 0.42 0.40 0.41 0.41 0.41 0.41 0.37 0.35 0.36 0.41 0.46", "LAK, whole hole": "0.00 0.00 0.00 0.00 0.02 0.06 0.14 0.27 0.45 0.58 0.64 0.72 0.86 0.82 0.69 0.71 0.80 0.95 1.09 1.02 0.78 0.59 0.45 0.33 0.27 0.24 0.26 0.33 0.38 0.39 0.37 0.34 0.34 0.34 0.34 0.34 0.34 0.33 0.32 0.35 0.41"}, "peaks_in_eV_(and_Mb)": {"r²SCAN, whole hole": "534.2 (0.86), 537.1 (1.13), 542.2 (0.41)", "r²SCAN, half a hole": "537.2 (1.38), 541.8 (0.50)", "LAK, whole hole": "534.1 (0.87), 537.1 (1.09), 542.3 (0.39)"}, "edge_eV": {"r²SCAN, whole hole": 531.48, "r²SCAN, half a hole": 531.36, "LAK, whole hole": 531.43}, "mean_energy_eV": {"r²SCAN, whole hole": 538.28, "r²SCAN, half a hole": 538.46, "LAK, whole hole": 538.24}}, "absorption_with_the_defect": {"cross-section_in_Mb_at_every_0.5_eV_from_528_eV": {"r²SCAN, whole hole": "0.00 0.00 0.00 0.00 0.00 0.00 0.00 0.00 0.00 0.01 0.06 0.13 0.31 0.60 0.93 1.16 1.28 1.28 1.32 1.23 1.09 1.13 1.16 1.08 0.85 0.58 0.42 0.33 0.26 0.24 0.25 0.29 0.35 0.38 0.36 0.32 0.31 0.32 0.33 0.34 0.36", "r²SCAN, half a hole": "0.00 0.00 0.00 0.00 0.00 0.00 0.00 0.00 0.00 0.02 0.06 0.13 0.26 0.43 0.59 0.74 0.88 1.00 1.04 1.02 1.09 1.34 1.70 1.77 1.42 1.00 0.71 0.49 0.38 0.34 0.36 0.43 0.47 0.45 0.40 0.36 0.35 0.37 0.38 0.39 0.41", "LAK, whole hole": "0.00 0.00 0.00 0.00 0.00 0.00 0.00 0.00 0.00 0.02 0.07 0.15 0.32 0.61 0.97 1.22 1.30 1.24 1.30 1.26 1.04 1.00 1.06 1.03 0.86 0.62 0.43 0.33 0.26 0.23 0.23 0.27 0.32 0.36 0.35 0.33 0.32 0.32 0.33 0.33 0.34"}, "peaks_in_eV_(and_Mb)": {"r²SCAN, whole hole": "537.0 (1.32), 538.9 (1.16), 544.5 (0.38)", "r²SCAN, half a hole": "539.3 (1.80), 544.0 (0.47)", "LAK, whole hole": "535.9 (1.30), 537.2 (1.32), 539.1 (1.06), 544.7 (0.36)"}, "edge_eV": {"r²SCAN, whole hole": 533.87, "r²SCAN, half a hole": 533.98, "LAK, whole hole": 533.84}, "mean_energy_eV": {"r²SCAN, whole hole": 539.08, "r²SCAN, half a hole": 539.75, "LAK, whole hole": 539.02}}, "change_from_the_perfect_film_eV": {"edge": {"r²SCAN, whole hole": 2.4, "r²SCAN, half a hole": 2.62, "LAK, whole hole": 2.41}, "mean energy": {"r²SCAN, whole hole": 0.8, "r²SCAN, half a hole": 1.3, "LAK, whole hole": 0.79}}, "run_times": ["r²SCAN ground state, with core levels and field gradients, in VASP, 2 runs (161 to 162 atoms): 453 to 863 s each on 16 vCPUs (AMD EPYC, Intel Xeon).", "r²SCAN single point with a core hole, and its absorption at that density, in VASP, 2 runs (161 to 162 atoms): 2,073 to 2,821 s each on 16 vCPUs (AMD EPYC).", "r²SCAN single point with half a core hole, and its absorption at that density, in VASP, 2 runs (161 to 162 atoms): 2,082 to 3,375 s each on 16 vCPUs (AMD EPYC, Intel Xeon).", "LAK single point with a core hole, and its absorption at that density, in VASP, 2 runs (161 to 162 atoms): 1,396 to 2,140 s each on 16 vCPUs (AMD EPYC).", "LAK ground state, with core levels and field gradients, in VASP, 2 runs (161 to 162 atoms): 782 to 923 s each on 16 vCPUs (AMD EPYC)."]}